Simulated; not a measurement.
{"formula": "La2InAl", "space_group": "Imm2", "property": "optical response and colour of a metal", "method": {"name": "r²SCAN", "program": "dft", "known_error": "In our tests on 21 metals, its reflectance near 633 nm missed the measured one by 4 percentage points in the median, but by 19 to 28 in copper, TiN and AuAl₂, and in an earlier test by 38 in VN."}, "notes": ["The spectrum is that of independent particles, without local fields or spin–orbit coupling. The free electrons' damping isn't calculated, but taken as 0.1 eV. The transitions between bands are smeared by 0.1 eV, and their lifetimes, which would smooth peaks and dips, are left out.", "A reflectance is a flat surface's at normal incidence, and the colour is that of its mirror reflection in daylight. They and ε are means over polarisations. The film is free-standing and has that mean ε, and the sunlight is AM1.5G. The sphere is far smaller than the wavelength, and a value for a range is a mean over photon energy.", "r²SCAN misplaces the f levels of La, so the transitions from or to them are unreliable.", "The lowest plasmon is taken as the first energy at which ε₁ rises through zero with an ε₂ under 2, or under 5 if that zero is sharp. The strongest peak of energy loss can lie far higher. Over 8 eV ε₁ often grazes zero, so the plasmon can be many eV wide, and another zero could have counted. Its energy hasn't been tested against measurement."], "structure": {"cell": {"a": 4.214, "b": 5.067, "c": 10.743}, "sites": [["La", "2a", 0, 0, 0], ["La", "2b", 0, 0.5, 0.222], ["In", "2a", 0, 0, 0.4451], ["Al", "2b", 0, 0.5, 0.7745]], "relaxed_in": "r²SCAN", "starting_structure": "a calculated one from the Alexandria database"}, "values": {"unscreened_plasma_energy_of_free_electrons_eV": 3.57, "least_unscreened_plasma_energy_over_polarisations_eV": 3.34, "polarisation_of_plasmon_and_onset": "along c", "lowest_plasmon_eV": 11.99, "interband_onset_eV": null, "reflectance_percent": {"450 nm": 62, "550 nm": 62, "633 nm": 62, "650 nm": 62}, "permittivity_at_633_nm": {"ε1": -4.5, "ε2": 26}, "interband_ε2": {"0.5 eV": 38, "0.75 eV": 40, "1 eV": 38, "1.25 eV": 34, "1.5 eV": 30, "2 eV": 25, "3 eV": 11, "5 eV": 7.9}, "plasmonic_quality_−ε1/ε2_at_633_nm": 0.17, "colour_CIELAB": {"L*": 83, "a*": 0, "b*": 1, "C*": 1}, "sunlight_absorbed_by_an_opaque_piece_percent": 40, "daylight_through_a_10_nm_film_percent": 20, "width_of_hyperbolic_range_eV": 0.0, "absorption_of_a_small_sphere_in_water_um2_per_um3": {"400 to 700 nm": 16, "700 to 1350 nm": 4.2}, "mean_interband_ε2_from_800_to_2500_nm": 36}, "ground_state": {"method": "r²SCAN", "program": "dft", "energy_above_hull_meV_per_atom": 32, "magnetic_order": "none"}, "notes_on_the_results": {"notes": ["The free electrons' plasma energy is 3.57 eV (3.5 along a, 3.3 along b and 3.8 along c). The plasmon is given for light polarised along c, where the crystal conducts best. That polarisation's ε₁ first rises through zero at 0.55 eV, but with an ε₂ of 58 that is too damped to count as a plasmon. The lowest zero that is sharp, or has little loss, is the plasmon at 11.99 eV.", "Up to 8 eV, the mean ε₂ of the transitions between bands has a local peak of 40 at 0.8 eV. For light polarised along c, the ε₂ of the transitions between bands is already over 1 at 0.3 eV, the lowest energy that is looked at, so no onset is given. A clear window, in which it stays under 1 just above the plasmon, is looked for only where the plasmon lies under 5 eV.", "At 633 nm, by axis, ε is −6.0 + 22i along a, 7.3 + 29i along b and −15 + 27i along c. Depending on the polarisation, it reflects 61% along a, 56% along b and 70% along c, a contrast of 14 points.", "The absorption of a small sphere of it in water has no strong, clear peak between 0.5 and 5 eV, but rises to 68 μm² per μm³ by 5 eV. The sphere's plasmon needs ε₁ near −3.5 and a small ε₂.", "From 1.17 eV to 2.19 eV, ε₁ is negative for one polarisation and positive for another, and that is the widest of several such stretches. But to count as hyperbolic it has to be larger in size than ε₂ in both, and no such range is 0.05 eV wide. Within that stretch it comes nearest at 1.86 eV, where ε is −5.2 + 25i along a, 9.9 + 27i along b and −12 + 32i along c."]}, "run_times": {"this_property": ["r²SCAN single point with independent-particle optics (4 atoms, 480 k-points, 240-point k-mesh for the optics, 76 bands, k·p interpolation between the k-points): 94 s on 4 vCPUs (Intel Xeon)."]}}